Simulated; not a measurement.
{"series": "A molecule breaks one of a surface atom's bonds (the etchant: HCl; the proton's relay: none; the surface: β-Si₃N₄(0001) with 6.0 NH₂ and 6.0 NH per nm²; the site: 1; the atom's bonds to the solid: 3; the kind of bond: an end group's)", "what_changes": "the atom's end groups", "about": "These values are gathered from the members' own records, and the series may have further members that aren't given here. A pair of members is compared in the methods that have both. The methods disagree on it if two put it in opposite orders, each by more than any stated margin, and it's otherwise too close to tell if one is within that margin. Signs are counted likewise. A percentage is null where the mean size is within the margin. Agreement between methods doesn't show that they're right.", "quantities": [{"quantity": "the barrier from the lowest earlier minimum on the surface to the saddle, in eV", "methods_and_checks": [{"for": ["(CF₃), bond to CF₃", "(CH₃), bond to CH₃", "(OCH₃), bond to OCH₃", "(OH), bond to OH", "(SH), bond to SH", "H, bond to H"], "about": "Plane-wave PAW DFT on slabs in VASP 6.6.1, with no zero-point terms. A learned potential proposed the structures, r²SCAN+rVV10 converged them, and any other method is a single point on those. Where 17 saddles from the same search were set against experiments, mostly for small molecules on silicon and metals, r²SCAN+rVV10's energy from the gas was off by 0.38 eV on average (70% of their mean size), and too low in 16. Against seven measured activation energies of eliminations from silanes, halodisilanes and germanes in the gas, r²SCAN+rVV10 with zero-point terms was off by 0.18 eV on average (8%), and missed our mark on the changes between like reactions (0.28 eV off, or about 100% of their mean size). On those molecules ωB97M-V (7%) and CCSD(T) (5%) met our marks. The highest step of one atom's removal didn't predict the measured activation energies of eight whole etches of Si and SiO₂, and missed our mark. Three of those, all by halogens or their atoms, had a stage for which no path to a stable product was found, and the other five were off by 0.8 eV on average (about 80%). These checks, and any counts of repeated searches, are from calculations in our DFT code, another code. The quickest 26 of 28 steps that were searched afresh in both codes had the same sort of outcome, though in one a search found only a part of the path. Their r²SCAN+rVV10 barriers and other energies differed by a mean 0.018 eV (under 2%), and by at most 0.05 eV but for two reaction energies (0.13 and 0.28 eV), whose searches probably found different products. The other 2 weren't compared. RPBE has no dispersion term, so can put a state that dispersion binds, as it does a large adsorbed molecule, far too high. The methods' agreement is therefore also counted without it. A value “on a cluster” is a hybrid's on the slab, corrected to the named method on a cluster that is cut from it, and so isn't independent of that hybrid's."}, {"for": ["Br, bond to Br"], "about": "Plane-wave PAW DFT on slabs in VASP 6.6.1, with no zero-point terms. A learned potential proposed the structures, r²SCAN+rVV10 converged them, and any other method is a single point on those. Where 17 saddles from the same search were set against experiments, mostly for small molecules on silicon and metals, r²SCAN+rVV10's energy from the gas was off by 0.38 eV on average (70% of their mean size), and too low in 16. Against seven measured activation energies of eliminations from silanes, halodisilanes and germanes in the gas, r²SCAN+rVV10 with zero-point terms was off by 0.18 eV on average (8%), and missed our mark on the changes between like reactions (0.28 eV off, or about 100% of their mean size). On those molecules ωB97M-V (7%) and CCSD(T) (5%) met our marks. The highest step of one atom's removal didn't predict the measured activation energies of eight whole etches of Si and SiO₂, and missed our mark. Three of those, all by halogens or their atoms, had a stage for which no path to a stable product was found, and the other five were off by 0.8 eV on average (about 80%). These checks, and any counts of repeated searches, are from calculations in our DFT code, another code. The quickest 26 of 28 steps that were searched afresh in both codes had the same sort of outcome, though in one a search found only a part of the path. Their r²SCAN+rVV10 barriers and other energies differed by a mean 0.018 eV (under 2%), and by at most 0.05 eV but for two reaction energies (0.13 and 0.28 eV), whose searches probably found different products. The other 2 weren't compared. RPBE has no dispersion term, so can put a state that dispersion binds, as it does a large adsorbed molecule, far too high. The methods' agreement is therefore also counted without it."}], "agreement": {"margin": 0.03, "all methods but CCSD(T) on a cluster and RPBE and ωB97M-V on a cluster": {"on_each_pair's_order": {"agree": 14, "disagree": 0, "too_close_to_tell": 1}}, "all methods": {"on_each_pair's_order": {"agree": 11, "disagree": 1, "too_close_to_tell": 3}}, "HSE06-D3(BJ) against r²SCAN+rVV10": {"on_each_pair's_order": {"agree": 15, "disagree": 0}, "mean_difference": 0.0883, "mean_absolute_difference_as_percent_of_the_mean_size": 3.8}, "rev-vdW-DF2 against r²SCAN+rVV10": {"on_each_pair's_order": {"agree": 14, "disagree": 0, "too_close_to_tell": 1}, "mean_difference": -0.147, "mean_absolute_difference_as_percent_of_the_mean_size": 6.3}, "CCSD(T) on a cluster against r²SCAN+rVV10": {"on_each_pair's_order": {"agree": 14, "disagree": 1}, "mean_difference": 0.167, "mean_absolute_difference_as_percent_of_the_mean_size": 7.2}, "RPBE against r²SCAN+rVV10": {"on_each_pair's_order": {"agree": 12, "disagree": 0, "too_close_to_tell": 3}, "mean_difference": -0.258, "mean_absolute_difference_as_percent_of_the_mean_size": 11.1}, "ωB97M-V on a cluster against r²SCAN+rVV10": {"on_each_pair's_order": {"agree": 14, "disagree": 0, "too_close_to_tell": 1}, "mean_difference": 0.0733, "mean_absolute_difference_as_percent_of_the_mean_size": 3.9}}}, {"quantity": "the largest rise on the whole way from the reactants to the products, any desorption included, in eV", "methods_and_checks": [{"for": ["(CF₃), bond to CF₃", "(CH₃), bond to CH₃", "(OCH₃), bond to OCH₃", "(OH), bond to OH", "(SH), bond to SH", "H, bond to H"], "about": "Plane-wave PAW DFT on slabs in VASP 6.6.1, with no zero-point terms. A learned potential proposed the structures, r²SCAN+rVV10 converged them, and any other method is a single point on those. Where 17 saddles from the same search were set against experiments, mostly for small molecules on silicon and metals, r²SCAN+rVV10's energy from the gas was off by 0.38 eV on average (70% of their mean size), and too low in 16. Against seven measured activation energies of eliminations from silanes, halodisilanes and germanes in the gas, r²SCAN+rVV10 with zero-point terms was off by 0.18 eV on average (8%), and missed our mark on the changes between like reactions (0.28 eV off, or about 100% of their mean size). On those molecules ωB97M-V (7%) and CCSD(T) (5%) met our marks. The highest step of one atom's removal didn't predict the measured activation energies of eight whole etches of Si and SiO₂, and missed our mark. Three of those, all by halogens or their atoms, had a stage for which no path to a stable product was found, and the other five were off by 0.8 eV on average (about 80%). These checks, and any counts of repeated searches, are from calculations in our DFT code, another code. The quickest 26 of 28 steps that were searched afresh in both codes had the same sort of outcome, though in one a search found only a part of the path. Their r²SCAN+rVV10 barriers and other energies differed by a mean 0.018 eV (under 2%), and by at most 0.05 eV but for two reaction energies (0.13 and 0.28 eV), whose searches probably found different products. The other 2 weren't compared. RPBE has no dispersion term, so can put a state that dispersion binds, as it does a large adsorbed molecule, far too high. The methods' agreement is therefore also counted without it. A value “on a cluster” is a hybrid's on the slab, corrected to the named method on a cluster that is cut from it, and so isn't independent of that hybrid's."}, {"for": ["Br, bond to Br"], "about": "Plane-wave PAW DFT on slabs in VASP 6.6.1, with no zero-point terms. A learned potential proposed the structures, r²SCAN+rVV10 converged them, and any other method is a single point on those. Where 17 saddles from the same search were set against experiments, mostly for small molecules on silicon and metals, r²SCAN+rVV10's energy from the gas was off by 0.38 eV on average (70% of their mean size), and too low in 16. Against seven measured activation energies of eliminations from silanes, halodisilanes and germanes in the gas, r²SCAN+rVV10 with zero-point terms was off by 0.18 eV on average (8%), and missed our mark on the changes between like reactions (0.28 eV off, or about 100% of their mean size). On those molecules ωB97M-V (7%) and CCSD(T) (5%) met our marks. The highest step of one atom's removal didn't predict the measured activation energies of eight whole etches of Si and SiO₂, and missed our mark. Three of those, all by halogens or their atoms, had a stage for which no path to a stable product was found, and the other five were off by 0.8 eV on average (about 80%). These checks, and any counts of repeated searches, are from calculations in our DFT code, another code. The quickest 26 of 28 steps that were searched afresh in both codes had the same sort of outcome, though in one a search found only a part of the path. Their r²SCAN+rVV10 barriers and other energies differed by a mean 0.018 eV (under 2%), and by at most 0.05 eV but for two reaction energies (0.13 and 0.28 eV), whose searches probably found different products. The other 2 weren't compared. RPBE has no dispersion term, so can put a state that dispersion binds, as it does a large adsorbed molecule, far too high. The methods' agreement is therefore also counted without it."}], "agreement": {"margin": 0.03, "all methods but CCSD(T) on a cluster and RPBE and ωB97M-V on a cluster": {"on_each_pair's_order": {"agree": 14, "disagree": 0, "too_close_to_tell": 1}}, "all methods": {"on_each_pair's_order": {"agree": 11, "disagree": 1, "too_close_to_tell": 3}}, "HSE06-D3(BJ) against r²SCAN+rVV10": {"on_each_pair's_order": {"agree": 15, "disagree": 0}, "mean_difference": 0.0883, "mean_absolute_difference_as_percent_of_the_mean_size": 3.8}, "rev-vdW-DF2 against r²SCAN+rVV10": {"on_each_pair's_order": {"agree": 14, "disagree": 0, "too_close_to_tell": 1}, "mean_difference": -0.147, "mean_absolute_difference_as_percent_of_the_mean_size": 6.3}, "CCSD(T) on a cluster against r²SCAN+rVV10": {"on_each_pair's_order": {"agree": 14, "disagree": 1}, "mean_difference": 0.167, "mean_absolute_difference_as_percent_of_the_mean_size": 7.2}, "RPBE against r²SCAN+rVV10": {"on_each_pair's_order": {"agree": 12, "disagree": 0, "too_close_to_tell": 3}, "mean_difference": -0.258, "mean_absolute_difference_as_percent_of_the_mean_size": 11.1}, "ωB97M-V on a cluster against r²SCAN+rVV10": {"on_each_pair's_order": {"agree": 14, "disagree": 0, "too_close_to_tell": 1}, "mean_difference": 0.0733, "mean_absolute_difference_as_percent_of_the_mean_size": 3.9}}}, {"quantity": "the saddle's energy from the gas, in eV", "methods_and_checks": [{"for": ["(CF₃), bond to CF₃", "(CH₃), bond to CH₃", "(OCH₃), bond to OCH₃", "(OH), bond to OH", "(SH), bond to SH", "H, bond to H"], "about": "Plane-wave PAW DFT on slabs in VASP 6.6.1, with no zero-point terms. A learned potential proposed the structures, r²SCAN+rVV10 converged them, and any other method is a single point on those. Where 17 saddles from the same search were set against experiments, mostly for small molecules on silicon and metals, r²SCAN+rVV10's energy from the gas was off by 0.38 eV on average (70% of their mean size), and too low in 16. Against seven measured activation energies of eliminations from silanes, halodisilanes and germanes in the gas, r²SCAN+rVV10 with zero-point terms was off by 0.18 eV on average (8%), and missed our mark on the changes between like reactions (0.28 eV off, or about 100% of their mean size). On those molecules ωB97M-V (7%) and CCSD(T) (5%) met our marks. The highest step of one atom's removal didn't predict the measured activation energies of eight whole etches of Si and SiO₂, and missed our mark. Three of those, all by halogens or their atoms, had a stage for which no path to a stable product was found, and the other five were off by 0.8 eV on average (about 80%). These checks, and any counts of repeated searches, are from calculations in our DFT code, another code. The quickest 26 of 28 steps that were searched afresh in both codes had the same sort of outcome, though in one a search found only a part of the path. Their r²SCAN+rVV10 barriers and other energies differed by a mean 0.018 eV (under 2%), and by at most 0.05 eV but for two reaction energies (0.13 and 0.28 eV), whose searches probably found different products. The other 2 weren't compared. RPBE has no dispersion term, so can put a state that dispersion binds, as it does a large adsorbed molecule, far too high. The methods' agreement is therefore also counted without it. A value “on a cluster” is a hybrid's on the slab, corrected to the named method on a cluster that is cut from it, and so isn't independent of that hybrid's."}, {"for": ["Br, bond to Br"], "about": "Plane-wave PAW DFT on slabs in VASP 6.6.1, with no zero-point terms. A learned potential proposed the structures, r²SCAN+rVV10 converged them, and any other method is a single point on those. Where 17 saddles from the same search were set against experiments, mostly for small molecules on silicon and metals, r²SCAN+rVV10's energy from the gas was off by 0.38 eV on average (70% of their mean size), and too low in 16. Against seven measured activation energies of eliminations from silanes, halodisilanes and germanes in the gas, r²SCAN+rVV10 with zero-point terms was off by 0.18 eV on average (8%), and missed our mark on the changes between like reactions (0.28 eV off, or about 100% of their mean size). On those molecules ωB97M-V (7%) and CCSD(T) (5%) met our marks. The highest step of one atom's removal didn't predict the measured activation energies of eight whole etches of Si and SiO₂, and missed our mark. Three of those, all by halogens or their atoms, had a stage for which no path to a stable product was found, and the other five were off by 0.8 eV on average (about 80%). These checks, and any counts of repeated searches, are from calculations in our DFT code, another code. The quickest 26 of 28 steps that were searched afresh in both codes had the same sort of outcome, though in one a search found only a part of the path. Their r²SCAN+rVV10 barriers and other energies differed by a mean 0.018 eV (under 2%), and by at most 0.05 eV but for two reaction energies (0.13 and 0.28 eV), whose searches probably found different products. The other 2 weren't compared. RPBE has no dispersion term, so can put a state that dispersion binds, as it does a large adsorbed molecule, far too high. The methods' agreement is therefore also counted without it."}], "agreement": {"margin": 0.03, "all methods but CCSD(T) on a cluster and RPBE and ωB97M-V on a cluster": {"on_each_pair's_order": {"agree": 14, "disagree": 0, "too_close_to_tell": 1}}, "all methods": {"on_each_pair's_order": {"agree": 12, "disagree": 0, "too_close_to_tell": 3}}, "HSE06-D3(BJ) against r²SCAN+rVV10": {"on_each_pair's_order": {"agree": 14, "disagree": 0, "too_close_to_tell": 1}, "mean_difference": 0.0833, "mean_absolute_difference_as_percent_of_the_mean_size": 6.6}, "rev-vdW-DF2 against r²SCAN+rVV10": {"on_each_pair's_order": {"agree": 14, "disagree": 0, "too_close_to_tell": 1}, "mean_difference": -0.0517, "mean_absolute_difference_as_percent_of_the_mean_size": 4.4}, "CCSD(T) on a cluster against r²SCAN+rVV10": {"on_each_pair's_order": {"agree": 14, "disagree": 0, "too_close_to_tell": 1}, "mean_difference": 0.347, "mean_absolute_difference_as_percent_of_the_mean_size": 27.7}, "RPBE against r²SCAN+rVV10": {"on_each_pair's_order": {"agree": 12, "disagree": 0, "too_close_to_tell": 3}, "mean_difference": 0.345, "mean_absolute_difference_as_percent_of_the_mean_size": 27.5}, "ωB97M-V on a cluster against r²SCAN+rVV10": {"on_each_pair's_order": {"agree": 14, "disagree": 0, "too_close_to_tell": 1}, "mean_difference": 0.188, "mean_absolute_difference_as_percent_of_the_mean_size": 15.0}}}, {"quantity": "the adsorption energy, in eV"}, {"quantity": "the reaction energy, in eV", "methods_and_checks": [{"for": ["(CF₃), bond to CF₃", "(CH₃), bond to CH₃", "(OCH₃), bond to OCH₃", "(OH), bond to OH", "(SH), bond to SH", "H, bond to H"], "about": "Plane-wave PAW DFT on slabs in VASP 6.6.1, with no zero-point terms. A learned potential proposed the structures, r²SCAN+rVV10 converged them, and any other method is a single point on those. Where 17 saddles from the same search were set against experiments, mostly for small molecules on silicon and metals, r²SCAN+rVV10's energy from the gas was off by 0.38 eV on average (70% of their mean size), and too low in 16. Against seven measured activation energies of eliminations from silanes, halodisilanes and germanes in the gas, r²SCAN+rVV10 with zero-point terms was off by 0.18 eV on average (8%), and missed our mark on the changes between like reactions (0.28 eV off, or about 100% of their mean size). On those molecules ωB97M-V (7%) and CCSD(T) (5%) met our marks. The highest step of one atom's removal didn't predict the measured activation energies of eight whole etches of Si and SiO₂, and missed our mark. Three of those, all by halogens or their atoms, had a stage for which no path to a stable product was found, and the other five were off by 0.8 eV on average (about 80%). These checks, and any counts of repeated searches, are from calculations in our DFT code, another code. The quickest 26 of 28 steps that were searched afresh in both codes had the same sort of outcome, though in one a search found only a part of the path. Their r²SCAN+rVV10 barriers and other energies differed by a mean 0.018 eV (under 2%), and by at most 0.05 eV but for two reaction energies (0.13 and 0.28 eV), whose searches probably found different products. The other 2 weren't compared. RPBE has no dispersion term, so can put a state that dispersion binds, as it does a large adsorbed molecule, far too high. The methods' agreement is therefore also counted without it. A value “on a cluster” is a hybrid's on the slab, corrected to the named method on a cluster that is cut from it, and so isn't independent of that hybrid's."}, {"for": ["Br, bond to Br"], "about": "Plane-wave PAW DFT on slabs in VASP 6.6.1, with no zero-point terms. A learned potential proposed the structures, r²SCAN+rVV10 converged them, and any other method is a single point on those. Where 17 saddles from the same search were set against experiments, mostly for small molecules on silicon and metals, r²SCAN+rVV10's energy from the gas was off by 0.38 eV on average (70% of their mean size), and too low in 16. Against seven measured activation energies of eliminations from silanes, halodisilanes and germanes in the gas, r²SCAN+rVV10 with zero-point terms was off by 0.18 eV on average (8%), and missed our mark on the changes between like reactions (0.28 eV off, or about 100% of their mean size). On those molecules ωB97M-V (7%) and CCSD(T) (5%) met our marks. The highest step of one atom's removal didn't predict the measured activation energies of eight whole etches of Si and SiO₂, and missed our mark. Three of those, all by halogens or their atoms, had a stage for which no path to a stable product was found, and the other five were off by 0.8 eV on average (about 80%). These checks, and any counts of repeated searches, are from calculations in our DFT code, another code. The quickest 26 of 28 steps that were searched afresh in both codes had the same sort of outcome, though in one a search found only a part of the path. Their r²SCAN+rVV10 barriers and other energies differed by a mean 0.018 eV (under 2%), and by at most 0.05 eV but for two reaction energies (0.13 and 0.28 eV), whose searches probably found different products. The other 2 weren't compared. RPBE has no dispersion term, so can put a state that dispersion binds, as it does a large adsorbed molecule, far too high. The methods' agreement is therefore also counted without it."}], "agreement": {"margin": 0.03, "all methods but CCSD(T) on a cluster and RPBE and ωB97M-V on a cluster": {"on_each_pair's_order": {"agree": 19, "disagree": 2}}, "all methods": {"on_each_pair's_order": {"agree": 19, "disagree": 2}}, "HSE06-D3(BJ) against r²SCAN+rVV10": {"on_each_pair's_order": {"agree": 19, "disagree": 2}, "mean_difference": -0.0243, "mean_absolute_difference_as_percent_of_the_mean_size": 14.2}, "rev-vdW-DF2 against r²SCAN+rVV10": {"on_each_pair's_order": {"agree": 21, "disagree": 0}, "mean_difference": 0.0143, "mean_absolute_difference_as_percent_of_the_mean_size": 6.0}, "RPBE against r²SCAN+rVV10": {"on_each_pair's_order": {"agree": 19, "disagree": 2}, "mean_difference": -0.0243, "mean_absolute_difference_as_percent_of_the_mean_size": 24.4}, "CCSD(T) on a cluster against r²SCAN+rVV10": {"on_each_pair's_order": {"agree": 14, "disagree": 1}, "mean_difference": 0.0, "mean_absolute_difference_as_percent_of_the_mean_size": 7.5}, "ωB97M-V on a cluster against r²SCAN+rVV10": {"on_each_pair's_order": {"agree": 14, "disagree": 0, "too_close_to_tell": 1}, "mean_difference": -0.0217, "mean_absolute_difference_as_percent_of_the_mean_size": 5.9}}}]}